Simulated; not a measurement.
{"series": "A free film of a compound in the phase non-polar orthorhombic (Pbcn) with (100) faces, 6 layers of cations thick, at its crystal's own lattice, with 2 × (H2O taken up) on each face of the cell", "what_changes": "the compound", "about": "These values are gathered from the members' own records, and the series may have further members that aren't given here. A pair of members is compared in the methods that have both. The methods disagree on it if two put it in opposite orders, each by more than any stated margin, and it's otherwise too close to tell if one is within that margin. Signs are counted likewise. A percentage is null where the mean size is within the margin. Agreement between methods doesn't show that they're right.", "quantities": [{"quantity": "the mean surface energy of its two faces, against free H2O at 0 K, in J/m²", "methods_and_checks": ["Single points, in VASP unless another code is named, on r²SCAN+rVV10 structures that the learned potential PET-MAD searched, at 0 K with static nuclei. One-shot HSE06 is HSE06's energy and levels on r²SCAN+rVV10's orbitals, without self-consistency. r²SCAN+rVV10's adsorption energies of water, with no vibrations, against 10 heats measured on oxides' powders: 39% off on average (our mark is 25%), and 10 are too large in size; the changes between them are 59% off (mark 50%), and 26 of 33 go the right way. This missed our marks. r²SCAN+rVV10's adsorption energies of water and ammonia, with no vibrations, against 6 from thermal desorption off single faces of TiO2 and MgO: 24% off on average (our mark is 25%), and 5 are too large in size; the changes between them are 40% off (mark 50%), and 6 of 6 go the right way. This met our marks. r²SCAN+rVV10's surface energies with water, against 7 measured on powders: 62% off on average (our mark is 25%), and 0 are too large in size; the changes between them are 92% off (mark 50%), and 13 of 17 go the right way. This missed our marks. A search with twice the effort, from another seed, found a lower form, by over 0.02 J/m², in 3 of 34 films with an ending or moved ions that keep their phase. The largest gain was 0.09 J/m², or 8% of their mean surface energy. The records give the forms so found, but a film with no such start may have missed as much."], "members": [{"member": "HfO2", "note": "The bare film that its change counts from is only metastable, 0.37 J/m² over one that has left the phase, in r²SCAN+rVV10.", "r²SCAN+rVV10": -0.027, "r²SCAN": -0.08, "PBEsol": -0.123, "LDA": -0.377, "one-shot HSE06": -0.004, "HSE06": -0.01}, {"member": "ZrO2", "note": "ZrO2's free Pbcn crystal isn't quite a minimum in r²SCAN+rVV10. The bare film that its change counts from is only metastable, 0.59 J/m² over one that has left the phase, in r²SCAN+rVV10.", "r²SCAN+rVV10": -0.141, "r²SCAN": -0.161, "PBEsol": -0.161, "LDA": -0.414, "one-shot HSE06": 0.028, "HSE06": 0.02}, {"member": "Hf0.5Zr0.5O2", "note": "The bare film that its change counts from is only metastable, 0.41 J/m² over one that has left the phase, in r²SCAN+rVV10.", "r²SCAN+rVV10": -0.02, "r²SCAN": -0.068, "PBEsol": -0.11, "LDA": -0.366, "one-shot HSE06": 0.009, "HSE06": 0.003}], "agreement": {"margin": 0.02, "all methods": {"on_each_member's_sign": {"agree": 0, "disagree": 1, "too_close_to_tell": 2}, "on_each_pair's_order": {"agree": 0, "disagree": 1, "too_close_to_tell": 2}}, "r²SCAN against r²SCAN+rVV10": {"on_each_member's_sign": {"agree": 2, "disagree": 0, "too_close_to_tell": 1}, "on_each_pair's_order": {"agree": 2, "disagree": 0, "too_close_to_tell": 1}, "mean_difference": -0.0403, "mean_absolute_difference_as_percent_of_the_mean_size": 64.4, "mean_absolute_difference_in_changes_between_members_as_percent_of_their_mean_size": 27.3}, "PBEsol against r²SCAN+rVV10": {"on_each_member's_sign": {"agree": 2, "disagree": 0, "too_close_to_tell": 1}, "on_each_pair's_order": {"agree": 2, "disagree": 0, "too_close_to_tell": 1}, "mean_difference": -0.0687, "mean_absolute_difference_as_percent_of_the_mean_size": 109.6, "mean_absolute_difference_in_changes_between_members_as_percent_of_their_mean_size": 62.8}, "LDA against r²SCAN+rVV10": {"on_each_member's_sign": {"agree": 2, "disagree": 0, "too_close_to_tell": 1}, "on_each_pair's_order": {"agree": 2, "disagree": 0, "too_close_to_tell": 1}, "mean_difference": -0.323, "mean_absolute_difference_as_percent_of_the_mean_size": 515.4, "mean_absolute_difference_in_changes_between_members_as_percent_of_their_mean_size": 63.6}, "one-shot HSE06 against r²SCAN+rVV10": {"on_each_member's_sign": {"agree": 0, "disagree": 1, "too_close_to_tell": 2}, "on_each_pair's_order": {"agree": 0, "disagree": 1, "too_close_to_tell": 2}, "mean_difference": 0.0737, "mean_absolute_difference_as_percent_of_the_mean_size": 117.6, "mean_absolute_difference_in_changes_between_members_as_percent_of_their_mean_size": 120.7}, "HSE06 against r²SCAN+rVV10": {"on_each_member's_sign": {"agree": 0, "disagree": 0, "too_close_to_tell": 3}, "on_each_pair's_order": {"agree": 0, "disagree": 1, "too_close_to_tell": 2}, "mean_difference": 0.067, "mean_absolute_difference_as_percent_of_the_mean_size": 106.9, "mean_absolute_difference_in_changes_between_members_as_percent_of_their_mean_size": 119.0}}}, {"quantity": "the film's energy over the compound's usual crystal, against free H2O at 0 K, in meV per cation", "methods_and_checks": ["Single points, in VASP unless another code is named, on r²SCAN+rVV10 structures that the learned potential PET-MAD searched, at 0 K with static nuclei. One-shot HSE06 is HSE06's energy and levels on r²SCAN+rVV10's orbitals, without self-consistency. r²SCAN+rVV10's adsorption energies of water, with no vibrations, against 10 heats measured on oxides' powders: 39% off on average (our mark is 25%), and 10 are too large in size; the changes between them are 59% off (mark 50%), and 26 of 33 go the right way. This missed our marks. r²SCAN+rVV10's adsorption energies of water and ammonia, with no vibrations, against 6 from thermal desorption off single faces of TiO2 and MgO: 24% off on average (our mark is 25%), and 5 are too large in size; the changes between them are 40% off (mark 50%), and 6 of 6 go the right way. This met our marks. r²SCAN+rVV10's surface energies with water, against 7 measured on powders: 62% off on average (our mark is 25%), and 0 are too large in size; the changes between them are 92% off (mark 50%), and 13 of 17 go the right way. This missed our marks. A search with twice the effort, from another seed, found a lower form, by over 0.02 J/m², in 3 of 34 films with an ending or moved ions that keep their phase. The largest gain was 0.09 J/m², or 8% of their mean surface energy. The records give the forms so found, but a film with no such start may have missed as much."], "members": [{"member": "HfO2", "note": "The bare film that its change counts from is only metastable, 0.37 J/m² over one that has left the phase, in r²SCAN+rVV10.", "r²SCAN+rVV10": 112.0, "r²SCAN": 68.0, "PBEsol": 95.3, "LDA": 68.2, "one-shot HSE06": 64.3, "HSE06": 62.5}, {"member": "ZrO2", "note": "ZrO2's free Pbcn crystal isn't quite a minimum in r²SCAN+rVV10. The bare film that its change counts from is only metastable, 0.59 J/m² over one that has left the phase, in r²SCAN+rVV10.", "r²SCAN+rVV10": 99.9, "r²SCAN": 77.1, "PBEsol": 110.7, "LDA": 72.8, "one-shot HSE06": 117.1, "HSE06": 118.1}, {"member": "Hf0.5Zr0.5O2", "note": "The bare film that its change counts from is only metastable, 0.41 J/m² over one that has left the phase, in r²SCAN+rVV10.", "r²SCAN+rVV10": 125.7, "r²SCAN": 86.4, "PBEsol": 112.3, "LDA": 81.5, "one-shot HSE06": 84.9, "HSE06": 85.0}], "agreement": {"margin": 3.0, "all methods": {"on_each_member's_sign": {"agree": 3, "disagree": 0}, "on_each_pair's_order": {"agree": 1, "disagree": 2}}, "r²SCAN against r²SCAN+rVV10": {"on_each_member's_sign": {"agree": 3, "disagree": 0}, "on_each_pair's_order": {"agree": 2, "disagree": 1}, "mean_difference": -35.4, "mean_absolute_difference_as_percent_of_the_mean_size": 31.4, "mean_absolute_difference_in_changes_between_members_as_percent_of_their_mean_size": 82.2}, "PBEsol against r²SCAN+rVV10": {"on_each_member's_sign": {"agree": 3, "disagree": 0}, "on_each_pair's_order": {"agree": 1, "disagree": 1, "too_close_to_tell": 1}, "mean_difference": -6.43, "mean_absolute_difference_as_percent_of_the_mean_size": 12.1, "mean_absolute_difference_in_changes_between_members_as_percent_of_their_mean_size": 106.6}, "LDA against r²SCAN+rVV10": {"on_each_member's_sign": {"agree": 3, "disagree": 0}, "on_each_pair's_order": {"agree": 2, "disagree": 1}, "mean_difference": -38.4, "mean_absolute_difference_as_percent_of_the_mean_size": 34.1, "mean_absolute_difference_in_changes_between_members_as_percent_of_their_mean_size": 66.3}, "one-shot HSE06 against r²SCAN+rVV10": {"on_each_member's_sign": {"agree": 3, "disagree": 0}, "on_each_pair's_order": {"agree": 1, "disagree": 2}, "mean_difference": -23.8, "mean_absolute_difference_as_percent_of_the_mean_size": 31.3, "mean_absolute_difference_in_changes_between_members_as_percent_of_their_mean_size": 251.6}, "HSE06 against r²SCAN+rVV10": {"on_each_member's_sign": {"agree": 3, "disagree": 0}, "on_each_pair's_order": {"agree": 1, "disagree": 2}, "mean_difference": -24.0, "mean_absolute_difference_as_percent_of_the_mean_size": 32.1, "mean_absolute_difference_in_changes_between_members_as_percent_of_their_mean_size": 262.4}}}, {"quantity": "the film's gap, in eV", "methods_and_checks": ["Single points, in VASP unless another code is named, on r²SCAN+rVV10 structures that the learned potential PET-MAD searched, at 0 K with static nuclei. One-shot HSE06 is HSE06's energy and levels on r²SCAN+rVV10's orbitals, without self-consistency. The crystals' ionisation energies in HSE06, one-shot or self-consistent, against 9 from photoemission on oxides and GaN: 7% off on average (our mark is 10%), and 3 are too large in size; the changes between them are 71% off (mark 50%), and 24 of 27 go the right way. This missed our marks. A search with twice the effort, from another seed, found a lower form, by over 0.02 J/m², in 3 of 34 films with an ending or moved ions that keep their phase. The largest gain was 0.09 J/m², or 8% of their mean surface energy. The records give the forms so found, but a film with no such start may have missed as much. With hydrogen on the faces, the levels depend on which of several nearly tied arrangements is lowest. In 33 of our first 94 watered films with several forms, those within 0.1 eV of each other differed by over 0.5 eV in the vacuum's step, and by up to 1.9 eV, or 30% of an ionisation energy. One-shot gaps are wider than self-consistent ones by 10% in TiO2, 32% in CeO2, and within 5% of them in our other compounds that had both."], "members": [{"member": "HfO2", "note": "The bare film that its change counts from is only metastable, 0.37 J/m² over one that has left the phase, in r²SCAN+rVV10.", "r²SCAN+rVV10": 5.53, "one-shot HSE06": 6.77, "HSE06": 6.66}, {"member": "ZrO2", "note": "ZrO2's free Pbcn crystal isn't quite a minimum in r²SCAN+rVV10. The bare film that its change counts from is only metastable, 0.59 J/m² over one that has left the phase, in r²SCAN+rVV10.", "r²SCAN+rVV10": 4.85, "one-shot HSE06": 6.15, "HSE06": 6.03}, {"member": "Hf0.5Zr0.5O2", "note": "The bare film that its change counts from is only metastable, 0.41 J/m² over one that has left the phase, in r²SCAN+rVV10.", "r²SCAN+rVV10": 5.28, "one-shot HSE06": 6.54, "HSE06": 6.43}], "agreement": {"margin": 0.05, "all methods": {"on_each_member's_sign": {"agree": 3, "disagree": 0}, "on_each_pair's_order": {"agree": 3, "disagree": 0}}, "one-shot HSE06 against r²SCAN+rVV10": {"on_each_member's_sign": {"agree": 3, "disagree": 0}, "on_each_pair's_order": {"agree": 3, "disagree": 0}, "mean_difference": 1.27, "mean_absolute_difference_as_percent_of_the_mean_size": 24.3, "mean_absolute_difference_in_changes_between_members_as_percent_of_their_mean_size": 8.8}, "HSE06 against r²SCAN+rVV10": {"on_each_member's_sign": {"agree": 3, "disagree": 0}, "on_each_pair's_order": {"agree": 3, "disagree": 0}, "mean_difference": 1.15, "mean_absolute_difference_as_percent_of_the_mean_size": 22.1, "mean_absolute_difference_in_changes_between_members_as_percent_of_their_mean_size": 7.4}}}, {"quantity": "the crystal's ionisation energy through the film's faces, as their mean, in eV", "methods_and_checks": ["Single points, in VASP unless another code is named, on r²SCAN+rVV10 structures that the learned potential PET-MAD searched, at 0 K with static nuclei. One-shot HSE06 is HSE06's energy and levels on r²SCAN+rVV10's orbitals, without self-consistency. The crystals' ionisation energies in HSE06, one-shot or self-consistent, against 9 from photoemission on oxides and GaN: 7% off on average (our mark is 10%), and 3 are too large in size; the changes between them are 71% off (mark 50%), and 24 of 27 go the right way. This missed our marks. A search with twice the effort, from another seed, found a lower form, by over 0.02 J/m², in 3 of 34 films with an ending or moved ions that keep their phase. The largest gain was 0.09 J/m², or 8% of their mean surface energy. The records give the forms so found, but a film with no such start may have missed as much. With hydrogen on the faces, the levels depend on which of several nearly tied arrangements is lowest. In 33 of our first 94 watered films with several forms, those within 0.1 eV of each other differed by over 0.5 eV in the vacuum's step, and by up to 1.9 eV, or 30% of an ionisation energy. One-shot gaps are wider than self-consistent ones by 10% in TiO2, 32% in CeO2, and within 5% of them in our other compounds that had both."], "members": [{"member": "HfO2", "note": "The bare film that its change counts from is only metastable, 0.37 J/m² over one that has left the phase, in r²SCAN+rVV10.", "r²SCAN+rVV10": 7.56, "one-shot HSE06": 8.3, "HSE06": 8.33}, {"member": "ZrO2", "note": "ZrO2's free Pbcn crystal isn't quite a minimum in r²SCAN+rVV10. The bare film that its change counts from is only metastable, 0.59 J/m² over one that has left the phase, in r²SCAN+rVV10.", "r²SCAN+rVV10": 6.23, "one-shot HSE06": 6.99, "HSE06": 6.95}, {"member": "Hf0.5Zr0.5O2", "note": "The bare film that its change counts from is only metastable, 0.41 J/m² over one that has left the phase, in r²SCAN+rVV10.", "r²SCAN+rVV10": 7.5, "one-shot HSE06": 8.25, "HSE06": 8.29}], "agreement": {"margin": 0.05, "all methods": {"on_each_member's_sign": {"agree": 3, "disagree": 0}, "on_each_pair's_order": {"agree": 2, "disagree": 0, "too_close_to_tell": 1}}, "one-shot HSE06 against r²SCAN+rVV10": {"on_each_member's_sign": {"agree": 3, "disagree": 0}, "on_each_pair's_order": {"agree": 2, "disagree": 0, "too_close_to_tell": 1}, "mean_difference": 0.75, "mean_absolute_difference_as_percent_of_the_mean_size": 10.6, "mean_absolute_difference_in_changes_between_members_as_percent_of_their_mean_size": 1.5}, "HSE06 against r²SCAN+rVV10": {"on_each_member's_sign": {"agree": 3, "disagree": 0}, "on_each_pair's_order": {"agree": 2, "disagree": 0, "too_close_to_tell": 1}, "mean_difference": 0.76, "mean_absolute_difference_as_percent_of_the_mean_size": 10.7, "mean_absolute_difference_in_changes_between_members_as_percent_of_their_mean_size": 5.3}}}, {"quantity": "the energy of the change from the bare film, against free H2O at 0 K, in eV for each (H2O taken up)", "methods_and_checks": ["Single points, in VASP unless another code is named, on r²SCAN+rVV10 structures that the learned potential PET-MAD searched, at 0 K with static nuclei. One-shot HSE06 is HSE06's energy and levels on r²SCAN+rVV10's orbitals, without self-consistency. r²SCAN+rVV10's adsorption energies of water, with no vibrations, against 10 heats measured on oxides' powders: 39% off on average (our mark is 25%), and 10 are too large in size; the changes between them are 59% off (mark 50%), and 26 of 33 go the right way. This missed our marks. r²SCAN+rVV10's adsorption energies of water and ammonia, with no vibrations, against 6 from thermal desorption off single faces of TiO2 and MgO: 24% off on average (our mark is 25%), and 5 are too large in size; the changes between them are 40% off (mark 50%), and 6 of 6 go the right way. This met our marks. r²SCAN+rVV10's surface energies with water, against 7 measured on powders: 62% off on average (our mark is 25%), and 0 are too large in size; the changes between them are 92% off (mark 50%), and 13 of 17 go the right way. This missed our marks. A search with twice the effort, from another seed, found a lower form, by over 0.02 J/m², in 3 of 34 films with an ending or moved ions that keep their phase. The largest gain was 0.09 J/m², or 8% of their mean surface energy. The records give the forms so found, but a film with no such start may have missed as much."], "members": [{"member": "HfO2", "note": "The bare film that its change counts from is only metastable, 0.37 J/m² over one that has left the phase, in r²SCAN+rVV10.", "r²SCAN+rVV10": -2.201, "r²SCAN": -2.036, "PBEsol": -1.904, "LDA": -2.32, "one-shot HSE06": -1.81, "HSE06": -1.808}, {"member": "ZrO2", "note": "ZrO2's free Pbcn crystal isn't quite a minimum in r²SCAN+rVV10. The bare film that its change counts from is only metastable, 0.59 J/m² over one that has left the phase, in r²SCAN+rVV10.", "r²SCAN+rVV10": -2.184, "r²SCAN": -2.009, "PBEsol": -1.862, "LDA": -2.315, "one-shot HSE06": -1.803, "HSE06": -1.8}, {"member": "Hf0.5Zr0.5O2", "note": "The bare film that its change counts from is only metastable, 0.41 J/m² over one that has left the phase, in r²SCAN+rVV10.", "r²SCAN+rVV10": -2.108, "r²SCAN": -1.947, "PBEsol": -1.822, "LDA": -2.244, "one-shot HSE06": -1.738, "HSE06": -1.738}], "agreement": {"margin": 0.03, "all methods": {"on_each_member's_sign": {"agree": 3, "disagree": 0}, "on_each_pair's_order": {"agree": 2, "disagree": 0, "too_close_to_tell": 1}}, "r²SCAN against r²SCAN+rVV10": {"on_each_member's_sign": {"agree": 3, "disagree": 0}, "on_each_pair's_order": {"agree": 2, "disagree": 0, "too_close_to_tell": 1}, "mean_difference": 0.167, "mean_absolute_difference_as_percent_of_the_mean_size": 7.7, "mean_absolute_difference_in_changes_between_members_as_percent_of_their_mean_size": 15.1}, "PBEsol against r²SCAN+rVV10": {"on_each_member's_sign": {"agree": 3, "disagree": 0}, "on_each_pair's_order": {"agree": 2, "disagree": 0, "too_close_to_tell": 1}, "mean_difference": 0.302, "mean_absolute_difference_as_percent_of_the_mean_size": 13.9, "mean_absolute_difference_in_changes_between_members_as_percent_of_their_mean_size": 38.7}, "LDA against r²SCAN+rVV10": {"on_each_member's_sign": {"agree": 3, "disagree": 0}, "on_each_pair's_order": {"agree": 2, "disagree": 0, "too_close_to_tell": 1}, "mean_difference": -0.129, "mean_absolute_difference_as_percent_of_the_mean_size": 5.9, "mean_absolute_difference_in_changes_between_members_as_percent_of_their_mean_size": 18.3}, "one-shot HSE06 against r²SCAN+rVV10": {"on_each_member's_sign": {"agree": 3, "disagree": 0}, "on_each_pair's_order": {"agree": 2, "disagree": 0, "too_close_to_tell": 1}, "mean_difference": 0.381, "mean_absolute_difference_as_percent_of_the_mean_size": 17.6, "mean_absolute_difference_in_changes_between_members_as_percent_of_their_mean_size": 22.6}, "HSE06 against r²SCAN+rVV10": {"on_each_member's_sign": {"agree": 3, "disagree": 0}, "on_each_pair's_order": {"agree": 2, "disagree": 0, "too_close_to_tell": 1}, "mean_difference": 0.382, "mean_absolute_difference_as_percent_of_the_mean_size": 17.7, "mean_absolute_difference_in_changes_between_members_as_percent_of_their_mean_size": 24.7}}}, {"quantity": "the mean surface stress, in N/m", "methods_and_checks": ["Single points, in VASP unless another code is named, on r²SCAN+rVV10 structures that the learned potential PET-MAD searched, at 0 K with static nuclei. One-shot HSE06 is HSE06's energy and levels on r²SCAN+rVV10's orbitals, without self-consistency. It hasn't been checked against measurements. A search with twice the effort, from another seed, found a lower form, by over 0.02 J/m², in 3 of 34 films with an ending or moved ions that keep their phase. The largest gain was 0.09 J/m², or 8% of their mean surface energy. The records give the forms so found, but a film with no such start may have missed as much."], "members": [{"member": "HfO2", "note": "The bare film that its change counts from is only metastable, 0.37 J/m² over one that has left the phase, in r²SCAN+rVV10.", "r²SCAN+rVV10": -0.97}, {"member": "ZrO2", "note": "ZrO2's free Pbcn crystal isn't quite a minimum in r²SCAN+rVV10. The bare film that its change counts from is only metastable, 0.59 J/m² over one that has left the phase, in r²SCAN+rVV10.", "r²SCAN+rVV10": 4.37}, {"member": "Hf0.5Zr0.5O2", "note": "The bare film that its change counts from is only metastable, 0.41 J/m² over one that has left the phase, in r²SCAN+rVV10.", "r²SCAN+rVV10": -0.98}]}]}